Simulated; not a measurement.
{"material": "amorphous Sb₂₂As₁₉Se₅₉", "nominal_atomic_percent": {"As": 19.0, "Sb": 22.0, "Se": 59.0}, "how_its_cells_were_made": "A learned potential (a NEP) cooled 6 melts of about 100 atoms (starting temperature 1200 K) at 0.7 K/ps, under 0.3 GPa, and another, PET-MAD, annealed them. VASP, in r²SCAN+rVV10 without spin, then relaxed each glass's atoms and volume at 0 K. The melts were cooled under a load, which was chosen to bring six trial glasses near their measured densities. So fast a quench leaves more disorder than a real glass has, and the composition may really crystallise or unmix.", "cell": "Number 6 of 6. One cell's values scatter about the glass's.", "atoms_in_the_cell": {"As": 19, "Sb": 23, "Se": 60}, "structure": {"method": "A learned potential's quench, last relaxed in r²SCAN+rVV10 by our DFT code.", "cubic_cell_side_angstrom": 14.427, "positions_angstrom": {"As": [[6.52, 8.36, 1.24], [13.52, 4.87, 3.4], [1.07, 12.88, 6.66], [7.23, 11.42, 2.06], [10.56, 2.25, 2.0], [10.88, 13.77, 5.26], [0.62, 9.68, 2.41], [9.09, 7.56, 11.2], [8.85, 0.29, 4.14], [5.65, 14.19, 12.46], [1.04, 7.34, 5.12], [14.33, 0.91, 9.25], [11.77, 9.58, 6.96], [7.16, 5.03, 3.67], [13.79, 0.96, 0.81], [6.74, 12.29, 9.09], [11.75, 6.63, 3.94], [1.47, 9.6, 9.36], [5.09, 14.25, 3.11]], "Sb": [[9.16, 6.97, 7.17], [2.1, 5.25, 8.33], [0.15, 10.22, 13.47], [13.61, 3.37, 13.94], [5.19, 7.67, 11.72], [12.09, 12.53, 1.72], [5.08, 4.31, 6.0], [8.05, 0.01, 7.99], [2.03, 12.66, 10.92], [8.7, 8.03, 2.83], [11.63, 2.81, 10.69], [3.81, 2.87, 12.14], [2.31, 12.9, 1.1], [10.55, 12.86, 10.5], [7.08, 2.05, 14.21], [7.1, 5.05, 9.85], [4.26, 3.61, 1.79], [12.7, 4.95, 8.02], [1.76, 6.21, 12.68], [3.32, 1.18, 5.54], [10.41, 10.22, 13.16], [12.77, 7.41, 11.7], [4.08, 10.69, 6.75]], "Se": [[9.05, 0.54, 10.34], [0.81, 0.75, 6.01], [3.83, 9.44, 9.03], [2.34, 9.92, 0.79], [5.94, 13.21, 1.08], [11.3, 8.04, 8.63], [5.06, 5.9, 2.77], [13.81, 4.26, 10.43], [10.73, 7.05, 13.19], [2.87, 3.38, 4.22], [11.66, 10.02, 1.03], [12.57, 10.11, 11.43], [9.25, 0.14, 1.79], [7.44, 6.83, 12.82], [0.9, 6.41, 2.89], [10.76, 1.8, 13.93], [6.64, 2.57, 2.36], [12.96, 0.59, 11.22], [9.15, 3.5, 13.6], [2.13, 0.75, 10.21], [2.02, 9.41, 11.74], [0.62, 7.51, 8.54], [9.25, 2.46, 4.74], [9.77, 12.68, 7.1], [0.6, 12.93, 13.14], [3.3, 13.0, 7.71], [10.32, 12.84, 13.11], [8.59, 11.08, 10.06], [3.96, 0.79, 13.87], [6.62, 10.94, 7.08], [9.78, 5.51, 10.07], [7.4, 4.18, 7.46], [9.74, 9.26, 5.85], [4.22, 5.55, 10.55], [12.3, 4.76, 1.29], [11.45, 2.64, 8.11], [7.03, 7.62, 9.27], [3.83, 6.99, 13.98], [7.22, 7.3, 4.87], [2.1, 9.39, 4.28], [3.79, 6.43, 6.74], [5.48, 9.95, 2.78], [0.21, 12.17, 2.72], [8.83, 5.57, 2.0], [6.79, 13.5, 4.7], [3.97, 2.62, 7.66], [13.94, 13.04, 8.52], [12.61, 1.35, 2.91], [5.61, 1.5, 10.77], [1.5, 1.0, 1.77], [4.42, 12.23, 11.8], [11.11, 11.74, 4.02], [0.34, 4.44, 6.46], [13.14, 8.34, 4.98], [1.64, 4.15, 14.38], [5.63, 4.13, 13.62], [14.16, 7.36, 13.96], [10.81, 5.27, 5.65], [3.43, 12.63, 3.73], [7.44, 10.25, 14.35]]}}, "density": {"method": "The volume that VASP's r²SCAN+rVV10 gave after the learned potential's quench.", "known_error": "It was about 4% under the measured density in 32 chalcogenide glasses and films.", "g_per_cm3": 4.96}, "thermal_conductivity": {"method": "Calculated by the harmonic theory of Allen and Feldman, in r²SCAN+rVV10 without spin, by our plane-wave PAW DFT code. That relaxed the cell's atoms again at its volume, to 0.003 eV/Å, and found its force constants by perturbation theory, at 300 eV and Γ. They were interpolated to 4×4×4 wavevectors, with the long-ranged forces of the Born charges. A mode's diffusivity sums its couplings to the others by the heat flux, and we gave that sum's delta function a Gaussian's standard deviation of 0.34 meV, which is four spacings of the lower half of the modes. The modes have Bose–Einstein statistics, and the structure is frozen at every temperature. Anharmonicity, the long free paths of sound waves, any electrons' heat and a film's interfaces are left out.", "known_error": "It usually reads low, and it failed its check on changes. For about 35 chalcogenide glasses and films at room temperature, it gave a median of about 0.75 of the measured value, and 0.6 to 1.15 for eight in ten. Most bulk selenides read about 0.7, as did Ge₂Sb₂Te₅, the best-measured film, while one laboratory's films and two Te-rich glasses mostly read high. It followed the changes among bulk Ge–Ga–Se glasses, but among like tellurides it did worse than assuming none. Other temperatures are unchecked, and many such glasses soften or crystallise below 600 K.", "at_300_k_w_per_m_k": 0.166, "along_x_y_and_z_at_300_k_w_per_m_k": [0.184, 0.152, 0.163], "by_temperature_w_per_m_k": {"100 K": 0.149, "150 K": 0.159, "200 K": 0.163, "250 K": 0.165, "300 K": 0.166, "400 K": 0.167, "500 K": 0.168, "600 K": 0.168}}, "dielectric_response": {"method": "Perturbation theory in r²SCAN+rVV10 by our DFT code, on one shifted k-point, with the ions' part from the harmonic modes at Γ. One soft mode can dominate that part in a cell.", "known_error": "These weren't checked against measurements, and defect levels in a quenched cell's gap can inflate them. In 99 chalcogenide cells the electronic constant was a median 6% above that of a method in VASP, and the static one 9%. In this cell, the program warned that the k-points may be too few for this response.", "electronic_dielectric_constant": 10.3, "static_dielectric_constant": 27.6, "mean_born_charges_e": {"As": 1.83, "Sb": 3.26, "Se": -1.83}}, "run_times": ["r²SCAN+rVV10 relaxation, perturbation theory with a field and Allen–Feldman sums in our DFT code (102 atoms): 1,300 s on 16 vCPUs (AMD EPYC)."]}